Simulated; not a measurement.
{"formula": "Mn3B4", "space_group": "Immm", "property": "relaxed structure and ground state", "method": {"name": "HSEsol", "program": "dft", "in_general": "The crystal is relaxed with density functional theory in a plane-wave PAW code, using HSEsol, a hybrid of PBEsol with a quarter of exact exchange at short range, with spin. DFT starts from a learned potential's guess (PET-MAD or PET-OMat) where that lies near the starting structure, and from the starting structure too where the guess goes far. A few collinear magnetic orders are tried wherever a moment survives, and the relaxation keeps the starting symmetry unless such an order lowers it. All this is at 0 K, for perfectly ordered crystals, without zero-point energy, spin–orbit coupling, a Hubbard U or long-range dispersion forces. Here r²SCAN relaxes each crystal first and searches its magnetic orders. HSEsol then relaxes it again on a coarser k-mesh, and its energy is corrected to the usual mesh by the change that r²SCAN shows between the two. In HSE06, where we tested it, that leaves an error of about 2 meV per atom in an insulator, and up to 20 in a metal. Where both functionals give a crystal no moments and a gap of over 0.15 eV, and r²SCAN shows that the coarser mesh displaces its structure, that is corrected in the same way.", "caveats": ["In a magnetic alloy or element, HSEsol has several states of the d orbitals, and one of lower symmetry may lie below this one. In our tests in HSE06 one did in four of eight such metals, by 0.04 to 0.21 eV per atom. Opposed spins can themselves lower the symmetry and reach such a state, so the difference between the two orders may be off by as much.", "HSEsol keeps HSE06's screening length, which HSE06's authors chose partly by its agreement with 13 solids' measured band gaps."]}, "notes": ["In a magnetic alloy or element, HSEsol has several states of the d orbitals, and one of lower symmetry may lie below this one. In our tests in HSE06 one did in four of eight such metals, by 0.04 to 0.21 eV per atom. Opposed spins can themselves lower the symmetry and reach such a state, so the difference between the two orders may be off by as much.", "HSEsol began from r²SCAN's result, and ran on a coarser k-mesh. Its energy is corrected to the usual mesh by the change that r²SCAN shows between the two, which in a metal leaves it uncertain by 5 to 20 meV per atom."], "values": {"volume_Å3_per_atom": 8.16, "density_g_per_cm3": 6.05, "formation_energy_eV_per_atom": -0.202, "band_gap_eV": 0.0, "magnetic_order": "ferromagnetic", "net_spin_moment_μB_per_formula_unit": 8.0, "largest_atomic_spin_moment_μB": 2.9}, "structure": {"cell": {"a": 2.931, "b": 3.023, "c": 12.891}, "sites": [["Mn", "2a", 0, 0, 0], ["Mn", "4j", 0.5, 0, 0.1872], ["B", "4i", 0, 0, 0.4338], ["B", "4j", 0.5, 0, 0.3588]], "relaxed_in": "HSEsol", "starting_structure": "a measured one from the Crystallography Open Database", "before_relaxation": {"space_group": "Immm", "cell": {"a": 2.96, "b": 3.032, "c": 12.86}, "sites": [["Mn", "2a", 0, 0, 0], ["Mn", "4j", 0.5, 0, 0.186], ["B", "4i", 0, 0, 0.443], ["B", "4j", 0.5, 0, 0.371]]}}, "measured": ["Measured at an unlisted temperature: a = 2.960 Å, b = 3.032 Å and c = 12.860 Å (Acta Chemica Scandinavica, 1950; COD 1511484). The relaxed volume is 1.0% smaller. Only the cell is compared, since that entry's coordinates are uncertain."], "notes_on_the_results": {"notes": ["Relaxed Mn₃B₄: space group Immm, 7 atoms in the primitive cell, 8.16 Å³ per atom, 6.05 g/cm³", "Neighbours: Mn1 has 12 B (8 at 2.27 and 4 at 2.37 Å) and 8 Mn (4 at 2.82, 2 at 2.93 and 2 at 3.02 Å). Mn2 has 7 B (2 at 2.17, 4 at 2.19 and 1 at 2.21 Å) and 10 Mn at 2.66 to 3.02 Å. B1 has 3 B (1 at 1.71 and 2 at 1.76 Å) and 6 Mn (2 at 2.17 and 4 at 2.27 Å). B2 has 2 B at 1.76 Å (113° apart) and 7 Mn (4 at 2.19, 1 at 2.21 and 2 at 2.37 Å).", "DFT ends in this structure both from the starting structure and from a learned potential's guess. Those two relaxations were in r²SCAN, from whose result HSEsol went on.", "Formation energy: −0.202 eV per atom, from antiferromagnetic δ-Mn (space group Im-3m, not its usual form) and α-rhombohedral B (space group R-3m).", "Magnetism: undecided, since HSEsol can't rank its best parallel and opposed orders. The results here are for the one that is ferromagnetic, with a net moment of 8.00 μB per formula unit (μ₀M = 1.632 T). The moments within atomic spheres, whose radii are about 0.4 of each atom's shortest bond and so grow with it, are Mn1 2.90, Mn2 2.74, B1 −0.06, B2 −0.14 μB. r²SCAN searched the magnetic orders from 19 collinear starts, and its best with opposed spins was then relaxed in HSEsol too. In HSEsol that lies 33 meV per Mn above parallel spins, give or take 47 on these k-meshes, which is too little to rank them. In r²SCAN itself, the best order with opposed spins lies 34 meV per Mn above parallel spins.", "r²SCAN had relaxed the crystal to 8.13 Å³ per atom.", "Band gap (HSEsol): none, so it is a metal."]}, "run_times": {"this_calculation": ["r²SCAN single point, 14 runs: from 4 s (7 atoms, 576 k-points, light settings) to 13 s (14 atoms, 288 k-points, spin-polarised, light settings) on 4 vCPUs (AMD EPYC), summing to 1.8 min.", "r²SCAN single point, 14 runs (spin-polarised): from 5 s (14 atoms, 288 k-points, light settings) to 24 s (14 atoms, 780 k-points) on 16 vCPUs, summing to 2.1 min.", "r²SCAN relaxation, 6 runs (spin-polarised): from 7 s (7 atoms, 675 k-points, 6 steps) to 18 s (7 atoms, 1,600 k-points, 5 steps) on 16 vCPUs, summing to 70 s.", "r²SCAN relaxation (7 atoms, 243 k-points, spin-polarised, 6 steps): 15 s on 4 vCPUs (AMD EPYC).", "r²SCAN single point (7 atoms, 160 k-points, spin-polarised): 13 s on 4 vCPUs (AMD EPYC).", "HSEsol single point, 6 runs (spin-polarised): from 40 s (7 atoms, 200 k-points) to 3.5 min (14 atoms, 100 k-points) on 16 vCPUs, summing to 8.7 min.", "HSEsol relaxation, 2 runs (spin-polarised): 3.8 min (7 atoms, 200 k-points, 4 steps) and 14 min (14 atoms, 100 k-points, 9 steps) on 16 vCPUs.", "Together these used 8.1 vCPU-hours."]}}